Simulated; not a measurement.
{"formula": "PtOF2", "space_group": "Pca2_1", "property": "point defect", "of": {"defect": "interstitial Li"}, "method": {"name": "r²SCAN+rVV10 supercell at one k-point, searched from several starting structures in PBEsol, corrected for its size, and set against HSE06's band edges", "program": "VASP 6.6.1, with our DFT code for the band edges and the permittivity, and pydefect 0.10.1 for the correction"}, "notes": ["Charges from +1 to −1 were calculated, in a supercell of 64 atoms whose images lie 9.8 Å apart. There, at one mean-value k-point, away from Γ, VASP relaxed six defect structures with PBEsol, and then, with r²SCAN+rVV10, the best at each charge that the defect held. A relaxation stops, often at its first step in the second functional, once it is predicted to gain under 4 meV more in the first or 8 meV in the second, and that gain is counted. One that runs out of steps may have up to 50 meV left. The size correction (after Kumagai and Oba) uses a static permittivity of 4.4 to 8.6 by axis.", "Only its likeliest places were calculated, so a lower one may have been missed. Only the nearest neighbours are listed, so longer bonds may be left out. In such a compound of Pt, HSE06's gap may be too wide as well as too narrow, and the levels' depths err with it. The edges' error also passes into the formation energies of charged states, and of those with a shallow or localised carrier.", "The remaining notes are on the crystal's structure and ground state.", "With spin–orbit coupling a gap in r²SCAN+rVV10 is usually too narrow, so it needn't be nearer the real one than the gap without."], "caution": "Some of these results are doubtful; see the notes after them.", "values": {"host_band_gap_eV": 2.42, "stable_charges": [1, 0], "further_charges_may_be_stable": true, "transition_levels": [{"charges": "+1/0", "above_valence_band_eV": null, "below_conduction_band_eV": null}], "formation_energy_with_fermi_level_at_valence_band_top_eV": {"+1": -1.17, "0": null}, "formation_energy_with_fermi_level_in_mid_gap_eV": 0.04, "growth_for_these_energies": {"chemical_potentials_from_elements_at_0_K_eV": {"Li": -5.23}, "in_equilibrium_with": ["the phases into which the crystal would decompose, in its place", "solid PtF₄ from the Materials Project", "solid PtO₂ from the Materials Project", "solid Li₂PtF₆ from the Materials Project", "solid Pt₃O₄ from the Materials Project"]}}, "structure": {"cell": {"a": 4.895, "b": 7.478, "c": 4.938}, "sites": [["Pt", "4a", 0.007, 0.1625, 0], ["O", "4a", 0.1461, 0.0721, 0.3508], ["F", "4a", 0.1541, 0.3816, 0.1218], ["F", "4a", 0.1644, 0.7339, 0.1675]], "relaxed_in": "r²SCAN+rVV10", "starting_structure": "a calculated one from the Open Quantum Materials Database"}, "ground_state": {"method": "r²SCAN+rVV10", "program": "our DFT code", "energy_above_hull_meV_per_atom": 40, "magnetic_order": "none"}, "notes_on_the_results": {"notes": ["Aligned by the mean electrostatic potential, HSE06's valence-band top lies 1.04 eV below r²SCAN+rVV10's, and its conduction-band bottom 0.42 eV above r²SCAN+rVV10's, whose gap is 0.95 eV with the supercell's settings. These values leave out spin–orbit coupling, which narrows the ground state's gap by 0.18 eV. Unless it is said below, a deep level stays put while those edges move, so its depth changes by that edge's shift.", "The level (+1/0) isn't settled: at a charge of 0, no state was found that holds its electron, but with a calculated band mass of 2 free-electron masses that would be bound too tightly for a hydrogen-like model. It isn't known whether the defect can turn negative.", "At a charge of +1, it has 4 F at 1.80 to 2.11 Å.", "By these energies the crystal can't form from F₂ and O₂ at 1000 K and 1 bar (−1.09 eV for F and −1.10 eV for O), so, of the growths that its competing phases allow, the one that needs the least of those gases is taken, whether or not it is the best. These energies put the crystal 40 meV per atom above its competing phases of other formulas, so it is taken as level with them, which narrows the chemical potentials' range or fixes them. From its element at 0 K, whatever else that would form, it costs 5.23 eV less.", "These further numbers aren't settled. With a calculated band mass of 2 free-electron masses, a hydrogen-like model would bind the electron at a charge of 0 by roughly 0.6 eV, though it doesn't hold for so tight an orbit.", "These numbers aren't settled, and are only for information. With the Fermi level at the valence-band top, the formation energy came out at 1.00 eV or less at a charge of 0. A bound isn't a run's energy, but that of the next charge with a weakly bound carrier added.", "With the Fermi level less than 1.17 eV above the valence-band top its energy is below zero, so it would form until it had pushed the Fermi level back.", "The remaining notes are on the crystal's structure and ground state.", "In our tests on compounds of Rh, Ir, Pd, Pt or Au with oxygen or a halogen, so narrow a gap in r²SCAN+rVV10 was typically 45 to 65% narrower than HSE06's, which may itself be too wide."], "on_the_method": {"known_error": "This sort of defect wasn't checked systematically, but donors' levels deeper than 0.1 eV were 0.4 eV from measured ones on average, and anion vacancies' 0.6 eV; formation energies were 0.5 eV off for Schottky and Frenkel pairs, nearly all in halides, and a like calculation of neutral oxygen vacancies was 0.8 eV off."}}, "run_times": {"this_property": ["Our DFT code, r²SCAN single point, 2 runs (16 atoms): 10 s (75 k-points) and 19 s (216 k-points) on 4 vCPUs (AMD EPYC).", "Our DFT code, r²SCAN single point with band energies (16 atoms, 75 k-points, bands at 95 k-points): 14 s on 16 vCPUs (AMD EPYC).", "Our DFT code, r²SCAN single point with band energies (16 atoms, 75 k-points, bands at 28 k-points): 15 s on 4 vCPUs (AMD EPYC).", "Our DFT code, HSE06 single point with band energies (16 atoms, 96 k-points, bands at 1 k-point): 93 s on 16 vCPUs (AMD EPYC).", "Our DFT code, r²SCAN single point with band energies (16 atoms, 96 k-points, bands at 4 k-points): 16 s on 4 vCPUs (AMD EPYC).", "Our DFT code, r²SCAN DFPT Γ-point phonons, permittivity and Born charges with their ground state (16 atoms, 150 k-points, further k-points of its own for the field's response): 90 s on 16 vCPUs (AMD EPYC).", "pydefect, finite-size charge corrections, 7 runs: 2 to 4 s each on 4 vCPUs, summing to 16 s.", "Its runs, timed or not, include those on the perfect crystal, and any on an element, but not those behind its hull of competing phases."]}}